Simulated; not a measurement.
{"formula": "Ba3Dy2P4S16", "space_group": "Pbcn", "property": "relaxed structure and ground state", "method": {"name": "PBE", "program": "our DFT code", "in_general": "The crystal is relaxed with density functional theory in our DFT code, a plane-wave PAW code, using PBE, a GGA functional, with spin. DFT starts from a learned potential's guess (PET-MAD or PET-OMat) where that lies near the starting structure, and from the starting structure too where the guess goes far. A few collinear magnetic orders are tried wherever a moment survives, and the relaxation keeps the starting symmetry unless such an order lowers it. All this is at 0 K, for perfectly ordered crystals, without zero-point energy, spin–orbit coupling, a Hubbard U or long-range dispersion forces.", "caveats": ["Holding 4f in the core can leave false steps in formation energy against La and Lu, which keep it in the valence. We haven't measured them in PBE. A frozen 4f shell overstates the lanthanides' contraction. In our r²SCAN tests against measured cells, insulators' volumes were typically 2% too large with Pr or Nd and 1 to 2% too small with Dy to Tm, against 0.5% too large with Y, La or Lu.", "Our PAW files hold the 4f electrons of Dy in the core, as those of a trivalent ion, so its 4f moments and levels are left out unless a method treats that shell by name."]}, "notes": ["Dy is calculated as trivalent, with its 4f electrons held in the core, so their moment and levels are left out. Its PAW file is pslibrary's, regenerated by Quantum ESPRESSO 7.5's atomic code with an added f projector that was set by agreement with VASP.", "Holding 4f in the core can leave false steps in formation energy against La and Lu, which keep it in the valence. We haven't measured them in PBE. A frozen 4f shell overstates the lanthanides' contraction. In our r²SCAN tests against measured cells, insulators' volumes were typically 2% too large with Pr or Nd and 1 to 2% too small with Dy to Tm, against 0.5% too large with Y, La or Lu."], "values": {"volume_Å3_per_atom": 25.88, "density_g_per_cm3": 3.53, "formation_energy_eV_per_atom": -1.193, "band_gap_eV": 2.37, "least_direct_gap_eV": 2.37, "magnetic_order_without_4f_moments": "none"}, "structure": {"cell": {"a": 19.409, "b": 10.429, "c": 12.784}, "sites": [["Ba", "4c", 0, 0.1142, 0.25], ["Ba", "8d", 0.2265, 0.2087, 0.6031], ["Dy", "8d", 0.073, 0.3734, 0.8872], ["P", "8d", 0.1024, 0.4953, 0.1401], ["P", "8d", 0.1311, 0.0656, 0.9502], ["S", "8d", 0.0167, 0.3877, 0.0988], ["S", "8d", 0.0321, 0.122, 0.9141], ["S", "8d", 0.0682, 0.3208, 0.6699], ["S", "8d", 0.1478, 0.071, 0.1106], ["S", "8d", 0.1497, 0.1117, 0.3916], ["S", "8d", 0.1515, 0.4343, 0.2698], ["S", "8d", 0.167, 0.4946, 0.5141], ["S", "8d", 0.1911, 0.2117, 0.885]], "relaxed_in": "PBE", "starting_structure": "a measured one from the Crystallography Open Database", "before_relaxation": {"space_group": "Pbcn", "cell": {"a": 19.112, "b": 10.265, "c": 12.602}, "sites": [["Ba", "4c", 0, 0.1194, 0.25], ["Ba", "8d", 0.2277, 0.2107, 0.6114], ["Dy", "8d", 0.0734, 0.3718, 0.887], ["P", "8d", 0.1025, 0.495, 0.1398], ["P", "8d", 0.1312, 0.0615, 0.9513], ["S", "8d", 0.0157, 0.3867, 0.0996], ["S", "8d", 0.0315, 0.1185, 0.9146], ["S", "8d", 0.0692, 0.3189, 0.6683], ["S", "8d", 0.1469, 0.0691, 0.1131], ["S", "8d", 0.1502, 0.1175, 0.3944], ["S", "8d", 0.1525, 0.433, 0.2695], ["S", "8d", 0.1681, 0.4938, 0.514], ["S", "8d", 0.1925, 0.207, 0.8854]]}}, "measured": ["The calculation began from the structure of COD 4000670 (Klawitter et al., Chemistry of Materials, 2005, doi:10.1021/cm051860n)."], "notes_on_the_results": {"notes": ["Relaxed Ba₃Dy₂P₄S₁₆: space group Pbcn, 100 atoms in the primitive cell, 25.88 Å³ per atom, 3.53 g/cm³", "Neighbours: Ba1 has 8 S at 3.29 to 3.46 Å [distorted BaS₈ cube]. Ba2 has 9 S at 3.25 to 3.67 Å. Dy has 8 S at 2.76 to 3.04 Å. P1 and P2 have 4 S at 2.02 to 2.09 Å. S1 and S3 have 1 P at 2.06 to 2.07 Å, 2 Dy at 2.83 to 3.04 Å and 1 Ba at 3.40 to 3.46 Å. S2 and S6 have 1 P at 2.02 to 2.06 Å, 1 Dy at 2.76 to 2.93 Å and 1 Ba at 3.29 to 3.52 Å. S4 has 1 P at 2.08 Å and 3 Ba (1 at 3.29, 1 at 3.35 and 1 at 3.41 Å). S5 has 1 P at 2.03 Å and 2 Ba at 3.25 and 3.42 Å. S7 and S8 have 1 P at 2.04 to 2.09 Å, 1 Dy at 2.80 to 2.85 Å and 2 Ba at 3.25 to 3.67 Å. The shortest Ba–P distance is 3.93 Å.", "Formation energy: −1.193 eV per atom, from bcc Ba (space group Im-3m), hcp Dy (space group P6_3/mmc), black P (space group Cmce; measured enthalpies usually start from red P or else from white P, which lies higher) and orthorhombic S₈ (space group Fddd).", "Magnetism: no moments survive from a start with parallel spins. Dy's 4f moment is left out, since its 4f electrons are held in the core.", "Band gap (PBE): 2.37 eV, direct, at a point near k = (0, 0, 0.17). The conduction bands are as low at a point near k = (0.06, 0.18, 0.21), to within 0.01 eV. Here k is in the reciprocal axes of the conventional cell."]}, "run_times": {"this_calculation": ["The learned potential PET-OMat, first guess at the structure, which DFT may not use (100 atoms): 16 s on 4 vCPUs (AMD EPYC).", "Our DFT code, PBE single point, 2 runs (100 atoms): 52 s (18 k-points) and 2.2 min (4 k-points, spin-polarised) on 16 vCPUs.", "Our DFT code, PBE relaxation (100 atoms, 4 k-points, 8 steps): 3.2 min on 16 vCPUs (AMD EPYC).", "Our DFT code, PBE single point with band energies, 3 runs (100 atoms, 4 k-points): from 2.2 min (bands at 17 k-points) to 4.7 min (bands at 20 k-points) on 16 vCPUs, summing to 11 min.", "Together these used 4.7 vCPU-hours."]}}